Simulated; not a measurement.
{"formula": "Th4Sb3N4", "space_group": "Amm2", "property": "relaxed structure and formation energy", "method": {"name": "r²SCAN", "program": "our DFT code", "known_error": "On compounds other than oxides and halides in our tests, it missed measured formation enthalpies by 0.06 eV per atom and volumes by 1.6% on average. Its competing phases and elements may have used any of our builds. Put on one zero, their energies agreed within 0.13 meV per atom in nine of ten, but about one magnetic run in fifty ended in another state."}, "notes": ["A learned potential took the relaxation's first steps, and DFT finished it. No distortion of lower symmetry was looked for, except any that an order of spins or orbitals brings, so the crystal may be unstable against one.", "The values with spin–orbit coupling rest on a further run, with no atom moved. All the others leave it out. In our tests on ThN and ThTe, the coupling raised the formation energy by 0.01 eV per atom in our DFT code, but by 0.06 and 0.03 in VASP.", "The hull is built from a list of measured and predicted phases of these elements, in the same method. Most of those were relaxed by a learned potential and then loosely by DFT, which in a few left the potential's cell as it was.", "In our tests the cohesive energies of Th to Cm missed by up to 1 eV per atom.", "The states at the Fermi level are averaged over about 0.1 eV.", "A label such as Th1 counts that element's sites, in the structure's order.", "The formation energy is relative to fcc Th, rhombohedral Sb and N₂ molecules.", "Our list of phases has no other structure of this formula, so none was compared.", "Thorium has no stable isotope, so this crystal is radioactive."], "structure": {"cell": {"a": 8.456, "b": 4.126, "c": 14.606}, "sites": [["Th", "2a", 0, 0, 0], ["Th", "2b", 0.5, 0, 0.013], ["Th", "4c", 0.2414, 0, 0.6574], ["Sb", "2a", 0, 0, 0.2942], ["Sb", "4c", 0.3173, 0, 0.3524], ["N", "2a", 0, 0, 0.5741], ["N", "2b", 0.5, 0, 0.5956], ["N", "4c", 0.2457, 0, 0.0798]], "relaxed_in": "r²SCAN", "before_relaxation": {"source": "a calculated one from the Alexandria database", "space_group": "Amm2", "cell": {"a": 8.572, "b": 4.083, "c": 14.642}, "sites": [["Th", "2a", 0, 0, 0], ["Th", "2b", 0.5, 0, 0.0136], ["Th", "4c", 0.241, 0, 0.6575], ["Sb", "2a", 0, 0, 0.2962], ["Sb", "4c", 0.3177, 0, 0.3518], ["N", "2a", 0, 0, 0.5757], ["N", "2b", 0.5, 0, 0.5965], ["N", "4c", 0.2458, 0, 0.079]]}}, "values": {"formation_energy_eV_per_atom": -1.6, "energy_above_hull_meV_per_atom": 0, "cohesive_energy_eV_per_atom": 6.2, "band_gap_eV": 0.0, "states_at_fermi_level_per_eV_per_atom": 0.13, "unenhanced_sommerfeld_coefficient_mJ_per_K2_per_mol_of_atoms": 0.32, "density_g_per_cm3": 8.79, "volume_Å3_per_atom": 23.17, "magnetic_order": "none", "formation_energy_with_spin_orbit_eV_per_atom": -1.603, "band_gap_with_spin_orbit_eV": 0.0, "states_at_fermi_level_with_spin_orbit_per_eV_per_atom": 0.14, "dimensions_of_bonding": 3, "is_polar": true, "nearest_neighbours_Å": {"Th–N": 2.33, "Sb–Sb": 2.81}, "neighbours": {"Th1": "4 N (2 at 2.33 and 2 at 2.38 Å), 2 Sb at 3.65 Å and 4 Th at 3.70 Å [4 more Sb at 4.01 Å]", "Th2 and Th3": "4 N at 2.35 to 2.39 Å, 4 Sb at 3.48 to 3.58 Å and 4 Th at 3.67 to 3.70 Å", "Sb1": "2 Sb at 2.81 Å (145° apart) and 6 Th (4 at 3.52 and 2 at 3.65 Å) [1 more Th at 4.30 Å]", "Sb2": "2 Sb at 2.81 and 3.09 Å (162° apart) and 4 Th (2 at 3.48 and 2 at 3.58 Å) [2 more Th at 4.01 Å]", "N1, N2 and N3": "4 Th at 2.33 to 2.39 Å"}, "lowest_mixture_of_other_formulas": [{"formula": "ThSbN", "space_group": "P4/nmm", "share_of_atoms": 0.545, "formation_energy_eV_per_atom": -1.474, "structure_is_from": "our own calculations"}, {"formula": "Th2SbN2", "space_group": "I4/mmm", "share_of_atoms": 0.455, "formation_energy_eV_per_atom": -1.75, "structure_is_from": "the Materials Project"}], "energy_above_that_mixture_meV_per_atom": -1}, "notes_on_the_results": {"notes": ["Through its 4 N, each Th shares edges with 4 Th, and corners with 4 Th (Th–N–Th 118 to 135°). That count leaves out Sb.", "No lower state came from starting with parallel spins."]}, "run_times": {"relaxation_and_ground_state": ["The learned potential PET-MAD, first guess at the structure, which DFT may not use (11 atoms): 12 s on 4 vCPUs (AMD EPYC).", "Our DFT code, r²SCAN single point, 4 runs (11 atoms): from 24 s (144 k-points, light settings) to 53 s (144 k-points, spin-polarised, light settings) on 4 vCPUs (Intel Xeon), summing to 2.9 min.", "Our DFT code, r²SCAN single point (11 atoms, 400 k-points): 22 s on 16 vCPUs (Intel Xeon).", "Our DFT code, r²SCAN relaxation, 2 runs (11 atoms): 22 s (162 k-points, 8 steps) and 50 s (400 k-points, 6 steps) on 16 vCPUs.", "Our DFT code, r²SCAN single point with band energies (11 atoms, 192 k-points, bands at 168 k-points): 19 s on 16 vCPUs (Intel Xeon).", "Our DFT code, r²SCAN single point with density of states (11 atoms, 80 k-points, 640-point k-mesh for the density of states): 31 s on 16 vCPUs (Intel Xeon).", "Our DFT code, r²SCAN+SOC single point with density of states (11 atoms, 80 k-points, 640-point k-mesh for the density of states): 89 s on 16 vCPUs (Intel Xeon).", "Together these used 74 vCPU-minutes."]}}